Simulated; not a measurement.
{"material": "ZrNi₂Si₂ on β-Ga₂O₃(001)", "family": "contacts to zinc oxide and gallium oxide", "design": {"semiconductor": "beta-Ga2O3", "face": "(001)", "contact": "ZrNi2Si2"}, "name": "ZrNi₂Si₂ on β-Ga₂O₃(001)", "semiconductor": "beta-Ga2O3", "semiconductor_face": "(001)", "contact": "ZrNi2Si2", "contact_structure": "relaxed from COD 1530965", "contact_space_group": "I4/mmm", "spin": "none, so any magnetic order is left out", "terminating_element": null, "segregated_element": null, "method": "Periodic cells of alternating semiconductor and contact, each with two interfaces and its own orientation of the contact, which takes the strain. The learned potential PET-MAD chose each cell's endings and arrangement. The DFT code then relaxed all but the semiconductor's middle in r²SCAN (PAW, 480 eV). A barrier joins r²SCAN's Fermi level to the bulk's HSE06 band edges through the electrostatic potential in that middle. It and the interface energy are means of the cell's two interfaces. The interface energy is against the bulk semiconductor and the strained contact, whose strain energy is the learned potential's, at the chemical potentials given, which are in the middle of any range that is left free, and against the pure element for any added atoms. That with no reservoir has each cell at the potentials that favour it least, of those that the two crystals allow. A relaxation has settled once its forces are under 0.12 eV/Å and the next step promises under 0.03 eV, or once they are under 0.35 eV/Å and two steps have gained under 0.03 eV.", "check_against_measurements": {"summary": "This method failed its comparison with measurements on such contacts. Against published electron barriers of 28 contacts on ZnO and β-Ga₂O₃, it was 0.57 eV off (root mean square), and 0.28 eV too low on average. The difference between two contacts was 0.75 eV off, which is worse than the 0.25 eV of predicting none, as it makes barriers vary with the metal far more than measured ones do. Compounds and interface energies are unchecked. That comparison came before the search was made to favour stoichiometric faces, and a rerun of most of its cases was still worse than predicting none. The calculated gaps of ZnO and β-Ga₂O₃ are only 2.50 and 4.19 eV, against a measured 3.35 (as quoted in Allen's thesis, University of Canterbury, 2008) and 4.88 (as quoted by Mock et al., Physical Review B 96, 245205, 2017), so hole barriers are probably too low. So these values are this method's, and aren't known to be a real contact's.", "properties": {}}, "notes": ["every interface is clean and at 0 K; the search lets the outer 3 to 4 Å of each crystal mix, which for a reactive metal can take up most or all of the contact, as that may be only 11 Å thick", "the search is short and can miss the lowest arrangement, and the barriers have no image lowering or band bending", "the k-mesh is shifted to leave out the zone's centre, so states at a band's very edge aren't sampled; a negative barrier means that the Fermi level lies in the band, and its size is rough", "in choosing the cells, any more or less O than a stoichiometric face has was priced at whichever end of the semiconductor's range of chemical potentials favours it least"], "caution": "Some of these results are doubtful; see the notes after them.", "electron_barrier_eV": 0.24, "hole_barrier_eV": 3.94, "hse06_band_gap_eV": 4.19, "interface_energy_J_per_m2": 0.5, "interface_energy_with_no_reservoir_J_per_m2": 2.18, "values_are": "means over the cells", "cells_without_a_result": 0, "barrier_standard_error_eV": 0.14, "barrier_standard_error_is": "from the 0.27 eV by which such a contact's cells usually scatter", "chemical_potentials_against_the_elements_eV": {"Ga": -2.61, "O": -1.74, "Zr": -1.41, "Ni": -0.71, "Si": -0.71}, "cells": [{"contact_face": "(103)", "contact_strains_percent": [2.8, -2.2], "area_angstrom2": 55.9, "formula": "Ga48Ni22O74Si23Zr12", "electron_barrier_eV": 0.4, "hole_barrier_eV": 3.78, "interface_energy_J_per_m2": 0.88, "rough_electron_barriers_at_the_semiconductors_upper_and_lower_faces_from_the_field_in_its_middle_eV": [0.32, 0.49], "k_mesh": [4, 4, 1], "largest_force_eV_per_angstrom": 0.051, "relaxation_settled": true, "thickest_mixed_layer_angstrom": 0.0, "contact_atoms": 57, "contact_atoms_over_3.6_angstrom_from_the_semiconductors": 37, "structure_from_the_learned_potential": {"lattice_angstrom": [[4.557, 6.128, 0.0], [-4.557, 6.128, 0.0], [0.378, 1.419, 37.411]], "species": ["Zr", "Zr", "Si", "Si", "Ni", "Ni", "Ni", "Ni", "Si", "Zr", "Zr", "Si", "Ni", "Si", "O", "O", "O", "Ga", "Ga", "O", "Ga", "O", "O", "Ga", "Ga", "Ga", "O", "O", "O", "O", "O", "O", "Ga", "Ga", "Ga", "O", "O", "O", "Ga", "Ga", "Ga", "O", "O", "O", "O", "O", "O", "Ga", "Ga", "Ga", "O", "O", "O", "Ga", "Ga", "Ga", "O", "O", "O", "O", "O", "O", "Ga", "Ga", "Ga", "O", "O", "O", "Ga", "Ga", "Ga", "O", "O", "O", "O", "O", "O", "Ga", "Ga", "Ga", "O", "O", "O", "Ga", "Ga", "Ga", "O", "O", "O", "O", "O", "O", "Ga", "Ga", "Ga", "O", "O", "O", "Ga", "Ga", "Ga", "O", "O", "O", "O", "O", "O", "Ga", "Ga", "Ga", "O", "O", "O", "Ga", "Ga", "Ga", "O", "O", "O", "O", "O", "O", "Ga", "Ga", "Ga", "O", "O", "O", "Ga", "Ga", "Ga", "O", "O", "O", "O", "O", "Si", "Si", "Zr", "Ni", "Si", "Zr", "Si", "Ni", "Ni", "Ni", "Ni", "Si", "Si", "Zr", "Zr", "Si", "Si", "Ni", "Ni", "Ni", "Ni", "Si", "Si", "Zr", "Zr", "Si", "Si", "Ni", "Ni", "Ni", "Ni", "Si", "Si", "Zr", "Zr", "Si", "Si", "Ni", "Ni", "Ni", "Ni", "Si", "Si"], "cartesian_positions_angstrom": [[-2.16, 3.427, -14.892], [0.062, 0.4, -14.727], [0.656, 3.288, -14.503], [-1.69, 6.354, -14.272], [2.355, 4.764, -14.13], [0.05, 7.801, -14.042], [2.256, 7.185, -13.061], [-0.041, 10.157, -12.798], [-0.459, 2.297, -12.725], [-2.216, 8.363, -12.421], [0.046, 5.136, -12.402], [-3.017, 5.549, -12.362], [-2.294, 3.473, -12.277], [2.882, 5.241, -11.998], [-2.974, 6.525, -10.956], [-0.012, 6.168, -10.672], [3.024, 6.189, -10.618], [0.096, 9.552, -10.472], [1.436, 3.496, -10.158], [-1.514, 8.474, -10.171], [-1.498, 3.337, -10.138], [1.491, 8.454, -9.829], [0.016, 2.348, -9.675], [-1.492, 6.612, -9.476], [0.001, 0.467, -9.437], [1.485, 6.606, -9.422], [0.076, 10.82, -8.98], [-1.526, 4.706, -8.835], [1.511, 4.711, -8.762], [-3.006, 6.759, -8.176], [-0.026, 6.764, -8.107], [3.047, 6.732, -8.092], [-3.031, 4.81, -7.465], [3.03, 4.841, -7.406], [-0.014, 4.848, -7.368], [-1.523, 9.052, -7.23], [1.537, 9.05, -7.129], [0.001, 2.945, -7.059], [-3.034, 8.08, -6.807], [0.0, 8.11, -6.794], [3.048, 8.072, -6.771], [-1.542, 5.218, -6.273], [0.01, 11.296, -6.308], [1.52, 5.226, -6.257], [3.039, 7.584, -5.024], [-0.006, 7.623, -5.045], [-3.032, 7.605, -5.051], [-1.519, 4.751, -4.484], [0.0, 10.878, -4.484], [1.519, 4.751, -4.484], [-1.519, 9.885, -4.196], [0.0, 3.757, -4.196], [1.519, 9.885, -4.196], [-1.519, 7.976, -3.866], [0.0, 1.848, -3.866], [1.519, 7.976, -3.866], [-1.519, 6.085, -3.178], [0.0, 12.213, -3.178], [1.519, 6.085, -3.178], [3.038, 8.141, -2.462], [0.0, 8.141, -2.462], [-3.038, 8.141, -2.462], [3.038, 6.251, -1.775], [0.0, 6.251, -1.775], [-3.038, 6.251, -1.775], [3.038, 4.341, -1.445], [0.0, 4.341, -1.445], [-3.038, 4.341, -1.445], [-1.519, 3.348, -1.156], [0.0, 9.476, -1.156], [1.519, 3.348, -1.156], [-1.519, 6.604, -0.616], [0.0, 0.476, -0.616], [1.519, 6.604, -0.616], [-1.519, 2.88, 0.616], [0.0, 9.008, 0.616], [1.519, 2.88, 0.616], [-1.519, 6.136, 1.156], [0.0, 0.008, 1.156], [1.519, 6.136, 1.156], [3.038, 5.143, 1.445], [0.0, 5.143, 1.445], [-3.038, 5.143, 1.445], [-1.519, 9.361, 1.775], [0.0, 3.233, 1.775], [1.519, 9.361, 1.775], [-1.519, 7.471, 2.462], [0.0, 1.343, 2.462], [1.519, 7.471, 2.462], [-1.519, 3.399, 3.178], [0.0, 9.527, 3.178], [1.519, 3.399, 3.178], [3.038, 7.636, 3.866], [0.0, 7.636, 3.866], [-3.038, 7.636, 3.866], [3.038, 5.727, 4.196], [0.0, 5.727, 4.196], [-3.038, 5.727, 4.196], [-1.519, 4.734, 4.484], [0.0, 10.861, 4.484], [1.519, 4.734, 4.484], [-1.519, 8.018, 5.029], [-0.003, 1.858, 5.067], [1.52, 8.02, 5.03], [-1.524, 4.284, 6.284], [0.006, 10.419, 6.286], [1.524, 4.248, 6.264], [-1.515, 7.53, 6.772], [1.518, 7.548, 6.777], [-0.006, 1.382, 6.831], [0.006, 6.534, 7.077], [-3.027, 6.553, 7.156], [3.016, 6.544, 7.167], [0.004, 4.625, 7.384], [3.042, 4.625, 7.406], [-3.04, 4.652, 7.442], [1.558, 8.883, 8.098], [-1.524, 8.849, 8.113], [-0.004, 2.737, 8.171], [1.51, 4.736, 8.807], [-1.504, 4.802, 8.894], [0.002, 10.926, 8.898], [-0.022, 9.059, 9.426], [-1.509, 2.866, 9.494], [1.488, 2.88, 9.523], [0.11, 7.167, 9.675], [-3.066, 7.141, 9.899], [3.158, 7.112, 9.927], [-1.459, 6.28, 9.996], [1.616, 6.16, 9.959], [0.064, 12.141, 10.453], [1.498, 9.24, 10.655], [-1.564, 9.31, 10.731], [-0.143, 3.271, 10.872], [1.539, 5.406, 11.649], [-1.048, 6.41, 11.834], [1.224, 9.428, 12.294], [-0.373, 3.252, 12.532], [2.767, 3.97, 12.565], [0.462, 11.517, 12.698], [-2.202, 6.496, 13.028], [0.688, 6.665, 13.103], [3.484, 6.871, 13.283], [0.848, 1.823, 13.658], [-1.996, 4.32, 13.705], [0.572, 4.241, 14.497], [-1.471, 7.625, 14.798], [0.351, 9.048, 14.786], [2.355, 5.718, 15.052], [-3.89, 5.708, 15.489], [-1.524, 2.445, 15.51], [1.264, 2.433, 15.777], [-1.054, 5.482, 15.515], [-1.501, 9.912, 15.905], [0.652, 6.939, 15.914], [2.895, 6.155, 17.201], [0.676, 9.271, 17.13], [0.1, 1.45, 17.532], [-2.147, 4.557, 17.435], [-1.628, 7.417, 17.791], [0.636, 4.38, 17.768], [-1.09, 10.293, 18.097], [1.163, 7.271, 18.101], [-3.927, 5.566, 18.416], [-1.668, 2.538, 18.395], [0.587, 1.85, 19.663], [-1.702, 4.937, 19.612], [2.314, 3.249, 19.884], [0.008, 6.354, 19.908], [0.549, 9.228, 20.207], [2.828, 6.153, 20.222], [-3.478, 5.978, 20.578], [-1.176, 2.913, 20.542], [-1.747, 7.39, 20.908], [0.559, 4.331, 20.76], [-1.761, 9.762, 22.06], [0.445, 6.74, 22.096], [-0.063, 11.191, 22.394], [2.149, 8.147, 22.278]]}, "structure_relaxed_in_r2scan": {"lattice_angstrom": [[4.557, 6.128, 0.0], [-4.557, 6.128, 0.0], [0.452, 1.341, 37.407]], "species": ["Zr", "Zr", "Si", "Si", "Ni", "Ni", "Ni", "Ni", "Si", "Zr", "Zr", "Si", "Ni", "Si", "O", "O", "O", "Ga", "Ga", "O", "Ga", "O", "O", "Ga", "Ga", "Ga", "O", "O", "O", "O", "O", "O", "Ga", "Ga", "Ga", "O", "O", "O", "Ga", "Ga", "Ga", "O", "O", "O", "O", "O", "O", "Ga", "Ga", "Ga", "O", "O", "O", "Ga", "Ga", "Ga", "O", "O", "O", "O", "O", "O", "Ga", "Ga", "Ga", "O", "O", "O", "Ga", "Ga", "Ga", "O", "O", "O", "O", "O", "O", "Ga", "Ga", "Ga", "O", "O", "O", "Ga", "Ga", "Ga", "O", "O", "O", "O", "O", "O", "Ga", "Ga", "Ga", "O", "O", "O", "Ga", "Ga", "Ga", "O", "O", "O", "O", "O", "O", "Ga", "Ga", "Ga", "O", "O", "O", "Ga", "Ga", "Ga", "O", "O", "O", "O", "O", "O", "Ga", "Ga", "Ga", "O", "O", "O", "Ga", "Ga", "Ga", "O", "O", "O", "O", "O", "Si", "Si", "Zr", "Ni", "Si", "Zr", "Si", "Ni", "Ni", "Ni", "Ni", "Si", "Si", "Zr", "Zr", "Si", "Si", "Ni", "Ni", "Ni", "Ni", "Si", "Si", "Zr", "Zr", "Si", "Si", "Ni", "Ni", "Ni", "Ni", "Si", "Si", "Zr", "Zr", "Si", "Si", "Ni", "Ni", "Ni", "Ni", "Si", "Si"], "cartesian_positions_angstrom": [[-2.197, 3.502, -14.908], [0.035, 0.448, -14.713], [0.619, 3.356, -14.515], [-1.704, 6.437, -14.266], [2.307, 4.834, -14.092], [0.042, 7.889, -14.069], [2.19, 7.288, -13.086], [-0.05, 10.218, -12.797], [-0.521, 2.377, -12.74], [-2.248, 8.455, -12.449], [0.018, 5.184, -12.407], [-3.004, 5.615, -12.356], [-2.357, 3.51, -12.238], [3.02, 5.493, -12.084], [-3.007, 6.506, -10.884], [-0.003, 6.183, -10.637], [3.047, 6.171, -10.563], [0.09, 9.54, -10.473], [1.396, 3.521, -10.187], [-1.531, 8.501, -10.158], [-1.524, 3.33, -10.13], [1.474, 8.461, -9.751], [-0.005, 2.358, -9.642], [-1.494, 6.63, -9.49], [0.024, 0.478, -9.437], [1.483, 6.611, -9.42], [0.069, 10.824, -8.922], [-1.528, 4.714, -8.81], [1.504, 4.714, -8.747], [-3.002, 6.769, -8.15], [-0.034, 6.766, -8.083], [3.046, 6.735, -8.066], [-3.032, 4.82, -7.469], [3.041, 4.851, -7.427], [-0.016, 4.86, -7.382], [-1.518, 9.068, -7.17], [1.537, 9.067, -7.056], [-0.001, 2.96, -7.012], [-3.035, 8.093, -6.809], [0.004, 8.111, -6.795], [3.048, 8.075, -6.773], [-1.539, 5.224, -6.254], [0.012, 11.308, -6.284], [1.523, 5.223, -6.244], [3.04, 7.6, -5.006], [-0.005, 7.634, -5.026], [-3.032, 7.623, -5.034], [-1.519, 4.751, -4.484], [0.0, 10.878, -4.484], [1.519, 4.751, -4.484], [-1.519, 9.885, -4.196], [0.0, 3.757, -4.196], [1.519, 9.885, -4.196], [-1.519, 7.976, -3.866], [0.0, 1.848, -3.866], [1.519, 7.976, -3.866], [-1.519, 6.085, -3.178], [0.0, 12.213, -3.178], [1.519, 6.085, -3.178], [3.038, 8.141, -2.462], [0.0, 8.141, -2.462], [-3.038, 8.141, -2.462], [3.038, 6.251, -1.775], [0.0, 6.251, -1.775], [-3.038, 6.251, -1.775], [3.038, 4.341, -1.445], [0.0, 4.341, -1.445], [-3.038, 4.341, -1.445], [-1.519, 3.348, -1.156], [0.0, 9.476, -1.156], [1.519, 3.348, -1.156], [-1.519, 6.604, -0.616], [0.0, 0.476, -0.616], [1.519, 6.604, -0.616], [-1.519, 2.88, 0.616], [0.0, 9.008, 0.616], [1.519, 2.88, 0.616], [-1.519, 6.136, 1.156], [0.0, 0.008, 1.156], [1.519, 6.136, 1.156], [3.038, 5.143, 1.445], [0.0, 5.143, 1.445], [-3.038, 5.143, 1.445], [-1.519, 9.361, 1.775], [0.0, 3.233, 1.775], [1.519, 9.361, 1.775], [-1.519, 7.471, 2.462], [0.0, 1.343, 2.462], [1.519, 7.471, 2.462], [-1.519, 3.399, 3.178], [0.0, 9.527, 3.178], [1.519, 3.399, 3.178], [3.038, 7.636, 3.866], [0.0, 7.636, 3.866], [-3.038, 7.636, 3.866], [3.038, 5.727, 4.196], [0.0, 5.727, 4.196], [-3.038, 5.727, 4.196], [-1.519, 4.734, 4.484], [0.0, 10.861, 4.484], [1.519, 4.734, 4.484], [-1.52, 7.999, 5.014], [-0.004, 1.847, 5.048], [1.519, 8.001, 5.013], [-1.524, 4.274, 6.263], [0.002, 10.402, 6.261], [1.522, 4.245, 6.248], [-1.52, 7.522, 6.776], [1.513, 7.534, 6.779], [-0.009, 1.377, 6.834], [-0.0, 6.517, 7.026], [-3.034, 6.533, 7.097], [3.016, 6.525, 7.11], [0.0, 4.612, 7.391], [3.043, 4.608, 7.417], [-3.049, 4.634, 7.443], [1.557, 8.872, 8.075], [-1.528, 8.844, 8.091], [-0.013, 2.732, 8.148], [1.5, 4.734, 8.787], [-1.515, 4.798, 8.851], [-0.008, 10.911, 8.851], [-0.052, 9.055, 9.453], [-1.525, 2.852, 9.478], [1.471, 2.884, 9.56], [0.092, 7.156, 9.629], [-3.075, 7.132, 9.839], [3.141, 7.098, 9.876], [-1.474, 6.266, 9.986], [1.596, 6.156, 9.962], [0.056, 12.144, 10.442], [1.493, 9.244, 10.629], [-1.57, 9.305, 10.713], [-0.153, 3.267, 10.826], [1.537, 5.378, 11.626], [-1.045, 6.362, 11.793], [1.249, 9.393, 12.284], [-0.368, 3.263, 12.508], [2.788, 3.979, 12.604], [0.48, 11.497, 12.663], [-2.179, 6.473, 13.016], [0.698, 6.663, 13.087], [3.499, 6.822, 13.321], [0.845, 1.816, 13.624], [-2.008, 4.297, 13.69], [0.548, 4.219, 14.474], [-1.457, 7.654, 14.75], [0.344, 9.092, 14.775], [2.314, 5.693, 15.061], [-3.892, 5.709, 15.463], [-1.536, 2.467, 15.533], [1.28, 2.436, 15.734], [-1.024, 5.502, 15.497], [-1.49, 9.913, 15.936], [0.662, 7.019, 15.903], [2.894, 6.153, 17.188], [0.696, 9.312, 17.11], [0.112, 1.454, 17.514], [-2.119, 4.578, 17.426], [-1.61, 7.435, 17.757], [0.671, 4.381, 17.748], [-1.06, 10.312, 18.109], [1.192, 7.311, 18.082], [-3.894, 5.576, 18.406], [-1.637, 2.566, 18.39], [0.613, 1.844, 19.649], [-1.668, 4.951, 19.609], [2.346, 3.232, 19.877], [0.035, 6.369, 19.886], [0.578, 9.228, 20.221], [2.858, 6.157, 20.224], [-3.45, 5.985, 20.577], [-1.128, 2.924, 20.53], [-1.712, 7.377, 20.922], [0.609, 4.352, 20.728], [-1.725, 9.735, 22.042], [0.485, 6.737, 22.073], [-0.043, 11.185, 22.382], [2.204, 8.126, 22.248]]}}, {"contact_face": "(101)", "contact_strains_percent": [2.3, -6.2], "area_angstrom2": 74.5, "formula": "Ga64Ni32O102Si32Zr22", "electron_barrier_eV": 0.13, "hole_barrier_eV": 4.06, "interface_energy_J_per_m2": 0.02, "rough_electron_barriers_at_the_semiconductors_upper_and_lower_faces_from_the_field_in_its_middle_eV": [0.24, 0.02], "k_mesh": [4, 4, 1], "largest_force_eV_per_angstrom": 0.099, "relaxation_settled": true, "thickest_mixed_layer_angstrom": 1.6, "contact_atoms": 86, "contact_atoms_over_3.6_angstrom_from_the_semiconductors": 54, "structure_from_the_learned_potential": {"lattice_angstrom": [[4.557, 6.128, 0.0], [-7.596, 6.128, 0.0], [1.308, 0.847, 39.888]], "species": ["Ni", "Ni", "Ni", "Ni", "Si", "Si", "Si", "Si", "Si", "Si", "Si", "Si", "Ni", "Ni", "Ni", "O", "Zr", "Zr", "Zr", "Ni", "Zr", "O", "O", "Zr", "O", "O", "O", "O", "O", "Ga", "Ga", "Ga", "O", "O", "O", "Ga", "Ga", "Ga", "O", "Ga", "Ga", "O", "O", "O", "O", "O", "O", "O", "O", "Ga", "Ga", "Ga", "Ga", "O", "O", "O", "O", "Ga", "Ga", "Ga", "Ga", "O", "O", "O", "O", "O", "O", "O", "O", "Ga", "Ga", "Ga", "Ga", "O", "O", "O", "O", "Ga", "Ga", "Ga", "Ga", "O", "O", "O", "O", "O", "O", "O", "O", "Ga", "Ga", "Ga", "Ga", "O", "O", "O", "O", "Ga", "Ga", "Ga", "Ga", "O", "O", "O", "O", "O", "O", "O", "O", "Ga", "Ga", "Ga", "Ga", "O", "O", "O", "O", "Ga", "Ga", "Ga", "Ga", "O", "O", "O", "O", "O", "O", "O", "O", "Ga", "Ga", "Ga", "Ga", "O", "O", "O", "O", "Ga", "Ga", "Ga", "Ga", "O", "O", "O", "O", "O", "O", "O", "O", "Ga", "Ga", "Ga", "Ga", "O", "O", "O", "O", "Ga", "Ga", "Ga", "Ga", "O", "O", "O", "O", "O", "O", "O", "O", "Ga", "Ga", "O", "Ga", "Ga", "Ga", "O", "O", "Ga", "O", "O", "Ga", "Ga", "O", "O", "O", "Zr", "O", "O", "Zr", "Zr", "Ni", "Zr", "Zr", "Ni", "Ni", "Si", "Ni", "Si", "Si", "Si", "Si", "Si", "Si", "Si", "Ni", "Ni", "Ni", "Ni", "Zr", "Zr", "Zr", "Zr", "Ni", "Ni", "Ni", "Ni", "Si", "Si", "Si", "Si", "Si", "Si", "Si", "Si", "Ni", "Ni", "Ni", "Ni", "Zr", "Zr", "Zr", "Zr", "Ni", "Ni", "Ni", "Ni", "Si", "Si", "Si", "Si", "Si", "Si", "Si", "Si", "Ni", "Ni", "Ni", "Ni", "Zr", "Zr", "Zr", "Zr"], "cartesian_positions_angstrom": [[-2.688, 2.314, -15.695], [-5.463, 6.938, -15.642], [-0.43, 5.369, -15.61], [-3.08, 9.99, -15.598], [-5.633, 4.744, -15.188], [1.56, 6.254, -15.198], [-0.689, 3.191, -15.156], [-3.63, 7.916, -14.968], [-1.761, 6.511, -14.286], [-3.996, 3.412, -14.293], [3.116, 4.91, -14.182], [0.98, 1.984, -14.018], [-7.039, 5.929, -13.956], [0.196, 7.428, -13.94], [-2.12, 4.397, -13.752], [-3.804, 7.955, -13.176], [-1.924, 9.151, -13.083], [-1.825, 1.691, -13.082], [-4.204, 5.858, -12.719], [2.228, 3.389, -12.742], [0.266, 4.994, -12.661], [-1.371, 3.601, -12.045], [-5.213, 4.233, -11.743], [-3.057, 11.76, -11.626], [-3.261, 9.804, -11.519], [2.847, 6.634, -11.169], [-3.262, 6.132, -10.846], [-0.057, 5.958, -10.852], [-6.225, 6.454, -10.497], [1.543, 3.378, -10.455], [-1.608, 3.323, -10.197], [-0.154, 9.523, -10.169], [1.364, 8.493, -10.131], [-1.563, 8.305, -10.06], [-0.03, 2.488, -9.85], [-1.598, 6.424, -9.729], [-3.122, 9.245, -9.738], [1.43, 6.548, -9.695], [-4.704, 8.406, -9.666], [-4.587, 6.532, -9.451], [0.13, 0.819, -9.074], [1.612, 4.732, -8.966], [-1.629, 4.663, -8.922], [-3.057, 10.859, -8.835], [-4.658, 4.665, -8.825], [-0.011, 6.71, -8.244], [-3.052, 6.714, -8.169], [3.026, 6.833, -8.192], [-6.024, 6.757, -7.917], [0.022, 4.866, -7.489], [3.025, 4.871, -7.468], [-3.046, 4.831, -7.422], [-1.536, 10.948, -7.341], [-1.545, 9.008, -7.241], [-3.07, 2.909, -7.235], [0.01, 2.942, -7.184], [-4.498, 9.099, -7.087], [-0.015, 8.016, -6.865], [-3.036, 8.01, -6.789], [-1.541, 2.007, -6.781], [1.563, 2.065, -6.708], [-3.064, 11.348, -6.272], [-4.545, 5.165, -6.272], [1.516, 5.194, -6.309], [-1.506, 5.164, -6.313], [-0.005, 7.617, -5.083], [-1.522, 1.489, -5.055], [-3.035, 7.57, -5.04], [-6.075, 7.608, -5.013], [-3.038, 10.878, -4.484], [-4.557, 4.751, -4.484], [1.519, 4.751, -4.484], [-1.519, 4.751, -4.484], [0.0, 3.757, -4.196], [-4.557, 9.885, -4.196], [-3.038, 3.757, -4.196], [-1.519, 9.885, -4.196], [0.0, 1.848, -3.866], [-4.557, 7.976, -3.866], [1.519, 7.976, -3.866], [-1.519, 7.976, -3.866], [-3.038, 12.213, -3.178], [-4.557, 6.085, -3.178], [1.519, 6.085, -3.178], [-1.519, 6.085, -3.178], [0.0, 8.141, -2.462], [-1.519, 2.013, -2.462], [-3.038, 8.141, -2.462], [-6.076, 8.141, -2.462], [0.0, 6.251, -1.775], [3.038, 6.251, -1.775], [-3.038, 6.251, -1.775], [-6.076, 6.251, -1.775], [0.0, 4.341, -1.445], [3.038, 4.341, -1.445], [-3.038, 4.341, -1.445], [-1.519, 10.469, -1.445], [0.0, 9.476, -1.156], [-1.519, 3.348, -1.156], [-3.038, 9.476, -1.156], [1.519, 3.348, -1.156], [0.0, 0.476, -0.616], [-4.557, 6.604, -0.616], [1.519, 6.604, -0.616], [-1.519, 6.604, -0.616], [0.0, 9.008, 0.616], [-1.519, 2.88, 0.616], [-3.038, 9.008, 0.616], [1.519, 2.88, 0.616], [0.0, 0.008, 1.156], [-4.557, 6.136, 1.156], [1.519, 6.136, 1.156], [-1.519, 6.136, 1.156], [0.0, 5.143, 1.445], [3.038, 5.143, 1.445], [-3.038, 5.143, 1.445], [-6.076, 5.143, 1.445], [0.0, 3.233, 1.775], [-4.557, 9.361, 1.775], [-3.038, 3.233, 1.775], [-1.519, 9.361, 1.775], [0.0, 1.343, 2.462], [-4.557, 7.471, 2.462], [1.519, 7.471, 2.462], [-1.519, 7.471, 2.462], [0.0, 9.527, 3.178], [-1.519, 3.399, 3.178], [-3.038, 9.527, 3.178], [1.519, 3.399, 3.178], [0.0, 7.636, 3.866], [-1.519, 1.509, 3.866], [-3.038, 7.636, 3.866], [-6.076, 7.636, 3.866], [0.0, 5.727, 4.196], [3.038, 5.727, 4.196], [-3.038, 5.727, 4.196], [-6.076, 5.727, 4.196], [-4.557, 4.734, 4.484], [-1.519, 4.734, 4.484], [-3.038, 10.861, 4.484], [1.519, 4.734, 4.484], [-0.008, 1.93, 5.02], [-4.552, 8.002, 5.002], [1.523, 8.009, 5.064], [-1.522, 7.978, 5.066], [-4.552, 4.332, 6.319], [-1.553, 4.387, 6.338], [-2.999, 10.399, 6.283], [1.513, 4.299, 6.266], [-4.617, 7.416, 6.688], [-1.478, 7.462, 6.79], [-0.012, 1.459, 6.755], [1.54, 7.589, 6.834], [-6.144, 6.509, 7.038], [0.049, 6.568, 7.221], [3.059, 6.589, 7.2], [-3.061, 6.617, 7.337], [3.075, 4.65, 7.354], [0.006, 4.648, 7.443], [-1.521, 10.753, 7.51], [-3.075, 4.636, 7.549], [-4.548, 8.839, 7.902], [0.029, 2.726, 8.136], [-3.038, 2.751, 8.203], [-1.536, 8.756, 8.215], [1.608, 4.8, 8.766], [-4.639, 4.728, 8.933], [-3.024, 10.989, 8.91], [-1.387, 4.802, 8.993], [-3.156, 8.277, 9.063], [1.624, 2.926, 9.373], [-5.819, 7.165, 9.574], [0.032, 8.981, 9.609], [0.102, 0.401, 9.683], [-1.465, 3.043, 9.68], [3.031, 7.321, 10.015], [-2.928, 6.813, 10.129], [1.609, 6.113, 10.066], [0.063, 7.072, 10.15], [-4.322, 9.049, 10.404], [-4.619, 6.034, 10.528], [-1.386, 5.855, 10.652], [0.303, 3.179, 10.752], [-3.056, 3.424, 10.783], [-1.323, 9.126, 11.079], [-3.045, 10.176, 11.37], [2.302, 5.156, 11.508], [-7.34, 6.071, 11.537], [-3.564, 4.304, 12.556], [1.233, 3.569, 12.577], [-5.786, 6.43, 12.799], [-1.271, 7.938, 12.897], [3.272, 6.465, 12.931], [-1.15, 5.159, 13.009], [-3.635, 9.716, 13.739], [-4.125, 7.557, 13.752], [1.331, 8.095, 13.806], [-1.226, 2.998, 13.861], [0.712, 5.983, 13.974], [-1.621, 10.631, 13.977], [0.58, 1.54, 14.616], [-2.389, 6.208, 14.76], [2.477, 4.767, 14.954], [-0.067, 9.328, 15.022], [-2.583, 4.031, 15.321], [-3.055, 11.731, 15.309], [-5.24, 8.705, 15.386], [-0.43, 7.151, 15.478], [-4.803, 5.788, 16.24], [0.114, 4.24, 16.283], [-2.526, 8.854, 16.301], [2.416, 7.333, 16.292], [0.242, 9.027, 17.196], [0.636, 1.383, 16.905], [-2.064, 5.952, 17.006], [2.893, 4.452, 17.134], [-2.33, 3.802, 17.572], [-5.027, 8.405, 17.595], [-0.119, 6.866, 17.654], [-2.725, 11.504, 17.541], [-0.646, 2.484, 18.416], [-3.343, 7.097, 18.442], [1.565, 5.583, 18.496], [-1.1, 10.208, 18.496], [-3.659, 4.936, 18.923], [1.275, 3.427, 18.972], [-1.413, 8.045, 19.013], [3.547, 6.47, 18.926], [-5.837, 6.682, 19.792], [-0.905, 5.139, 19.815], [-3.569, 9.75, 19.812], [1.377, 8.206, 19.819], [-0.796, 9.949, 20.705], [-0.401, 2.268, 20.635], [-3.073, 6.864, 20.652], [1.86, 5.353, 20.71], [-3.38, 4.715, 21.148], [1.553, 3.188, 21.166], [-1.145, 7.803, 21.218], [3.841, 6.238, 21.135], [-1.72, 3.412, 22.007], [-4.379, 8.014, 22.022], [0.528, 6.489, 22.057], [-2.111, 11.077, 22.063], [-4.693, 5.854, 22.518], [0.238, 4.325, 22.542], [-2.448, 8.931, 22.648], [2.508, 7.378, 22.493], [0.714, 1.43, 23.307], [-1.905, 6.087, 23.414], [3.034, 4.505, 23.378], [0.311, 9.086, 23.38]]}, "structure_relaxed_in_r2scan": {"lattice_angstrom": [[4.557, 6.128, 0.0], [-7.596, 6.128, 0.0], [1.314, 0.814, 39.938]], "species": ["Ni", "Ni", "Ni", "Ni", "Si", "Si", "Si", "Si", "Si", "Si", "Si", "Si", "Ni", "Ni", "Ni", "O", "Zr", "Zr", "Zr", "Ni", "Zr", "O", "O", "Zr", "O", "O", "O", "O", "O", "Ga", "Ga", "Ga", "O", "O", "O", "Ga", "Ga", "Ga", "O", "Ga", "Ga", "O", "O", "O", "O", "O", "O", "O", "O", "Ga", "Ga", "Ga", "Ga", "O", "O", "O", "O", "Ga", "Ga", "Ga", "Ga", "O", "O", "O", "O", "O", "O", "O", "O", "Ga", "Ga", "Ga", "Ga", "O", "O", "O", "O", "Ga", "Ga", "Ga", "Ga", "O", "O", "O", "O", "O", "O", "O", "O", "Ga", "Ga", "Ga", "Ga", "O", "O", "O", "O", "Ga", "Ga", "Ga", "Ga", "O", "O", "O", "O", "O", "O", "O", "O", "Ga", "Ga", "Ga", "Ga", "O", "O", "O", "O", "Ga", "Ga", "Ga", "Ga", "O", "O", "O", "O", "O", "O", "O", "O", "Ga", "Ga", "Ga", "Ga", "O", "O", "O", "O", "Ga", "Ga", "Ga", "Ga", "O", "O", "O", "O", "O", "O", "O", "O", "Ga", "Ga", "Ga", "Ga", "O", "O", "O", "O", "Ga", "Ga", "Ga", "Ga", "O", "O", "O", "O", "O", "O", "O", "O", "Ga", "Ga", "O", "Ga", "Ga", "Ga", "O", "O", "Ga", "O", "O", "Ga", "Ga", "O", "O", "O", "Zr", "O", "O", "Zr", "Zr", "Ni", "Zr", "Zr", "Ni", "Ni", "Si", "Ni", "Si", "Si", "Si", "Si", "Si", "Si", "Si", "Ni", "Ni", "Ni", "Ni", "Zr", "Zr", "Zr", "Zr", "Ni", "Ni", "Ni", "Ni", "Si", "Si", "Si", "Si", "Si", "Si", "Si", "Si", "Ni", "Ni", "Ni", "Ni", "Zr", "Zr", "Zr", "Zr", "Ni", "Ni", "Ni", "Ni", "Si", "Si", "Si", "Si", "Si", "Si", "Si", "Si", "Ni", "Ni", "Ni", "Ni", "Zr", "Zr", "Zr", "Zr"], "cartesian_positions_angstrom": [[-2.735, 2.321, -15.766], [-5.462, 6.938, -15.676], [-0.448, 5.382, -15.661], [-3.078, 10.007, -15.622], [-5.633, 4.756, -15.212], [1.532, 6.274, -15.203], [-0.744, 3.216, -15.189], [-3.629, 7.917, -14.987], [-1.769, 6.522, -14.319], [-3.999, 3.423, -14.323], [3.128, 4.963, -14.184], [0.906, 1.967, -14.062], [-7.018, 5.922, -13.937], [0.164, 7.442, -13.946], [-2.131, 4.437, -13.758], [-3.661, 7.888, -13.215], [-1.906, 9.228, -13.112], [-1.834, 1.748, -13.126], [-4.282, 5.811, -12.782], [2.071, 3.484, -12.849], [0.223, 5.005, -12.718], [-1.42, 3.623, -12.014], [-5.04, 4.144, -11.741], [-3.162, 11.752, -11.654], [-3.076, 9.803, -11.468], [2.821, 6.72, -11.125], [-3.286, 6.149, -10.83], [-0.071, 5.976, -10.842], [-6.273, 6.382, -10.494], [1.571, 3.388, -10.502], [-1.594, 3.31, -10.19], [-0.134, 9.49, -10.138], [1.387, 8.5, -9.971], [-1.535, 8.289, -9.894], [0.003, 2.521, -9.805], [-1.642, 6.397, -9.83], [-3.108, 9.223, -9.734], [1.4, 6.554, -9.72], [-4.703, 8.402, -9.668], [-4.605, 6.522, -9.478], [0.125, 0.818, -9.108], [1.615, 4.75, -8.939], [-1.623, 4.677, -8.905], [-3.052, 10.803, -8.755], [-4.664, 4.659, -8.79], [0.034, 6.707, -8.184], [-3.094, 6.708, -8.13], [3.078, 6.825, -8.133], [-6.051, 6.762, -7.911], [0.027, 4.888, -7.503], [3.025, 4.879, -7.47], [-3.049, 4.849, -7.431], [-1.544, 10.949, -7.348], [-1.535, 9.014, -7.12], [-3.063, 2.936, -7.134], [0.011, 2.98, -7.109], [-4.502, 9.102, -7.03], [-0.002, 8.014, -6.858], [-3.04, 8.005, -6.788], [-1.528, 2.011, -6.782], [1.557, 2.061, -6.724], [-3.059, 11.357, -6.238], [-4.555, 5.181, -6.248], [1.525, 5.2, -6.279], [-1.51, 5.185, -6.288], [0.001, 7.624, -5.046], [-1.518, 1.508, -5.027], [-3.038, 7.585, -5.01], [-6.076, 7.63, -4.995], [-3.038, 10.878, -4.484], [-4.557, 4.751, -4.484], [1.519, 4.751, -4.484], [-1.519, 4.751, -4.484], [0.0, 3.757, -4.196], [-4.557, 9.885, -4.196], [-3.038, 3.757, -4.196], [-1.519, 9.885, -4.196], [0.0, 1.848, -3.866], [-4.557, 7.976, -3.866], [1.519, 7.976, -3.866], [-1.519, 7.976, -3.866], [-3.038, 12.213, -3.178], [-4.557, 6.085, -3.178], [1.519, 6.085, -3.178], [-1.519, 6.085, -3.178], [0.0, 8.141, -2.462], [-1.519, 2.013, -2.462], [-3.038, 8.141, -2.462], [-6.076, 8.141, -2.462], [0.0, 6.251, -1.775], [3.038, 6.251, -1.775], [-3.038, 6.251, -1.775], [-6.076, 6.251, -1.775], [0.0, 4.341, -1.445], [3.038, 4.341, -1.445], [-3.038, 4.341, -1.445], [-1.519, 10.469, -1.445], [0.0, 9.476, -1.156], [-1.519, 3.348, -1.156], [-3.038, 9.476, -1.156], [1.519, 3.348, -1.156], [0.0, 0.476, -0.616], [-4.557, 6.604, -0.616], [1.519, 6.604, -0.616], [-1.519, 6.604, -0.616], [0.0, 9.008, 0.616], [-1.519, 2.88, 0.616], [-3.038, 9.008, 0.616], [1.519, 2.88, 0.616], [0.0, 0.008, 1.156], [-4.557, 6.136, 1.156], [1.519, 6.136, 1.156], [-1.519, 6.136, 1.156], [0.0, 5.143, 1.445], [3.038, 5.143, 1.445], [-3.038, 5.143, 1.445], [-6.076, 5.143, 1.445], [0.0, 3.233, 1.775], [-4.557, 9.361, 1.775], [-3.038, 3.233, 1.775], [-1.519, 9.361, 1.775], [0.0, 1.343, 2.462], [-4.557, 7.471, 2.462], [1.519, 7.471, 2.462], [-1.519, 7.471, 2.462], [0.0, 9.527, 3.178], [-1.519, 3.399, 3.178], [-3.038, 9.527, 3.178], [1.519, 3.399, 3.178], [0.0, 7.636, 3.866], [-1.519, 1.509, 3.866], [-3.038, 7.636, 3.866], [-6.076, 7.636, 3.866], [0.0, 5.727, 4.196], [3.038, 5.727, 4.196], [-3.038, 5.727, 4.196], [-6.076, 5.727, 4.196], [-4.557, 4.734, 4.484], [-1.519, 4.734, 4.484], [-3.038, 10.861, 4.484], [1.519, 4.734, 4.484], [-0.002, 1.909, 4.988], [-4.551, 7.984, 4.986], [1.518, 7.989, 5.032], [-1.52, 7.96, 5.036], [-4.558, 4.29, 6.275], [-1.535, 4.322, 6.3], [-2.999, 10.389, 6.251], [1.533, 4.285, 6.243], [-4.586, 7.419, 6.708], [-1.488, 7.446, 6.79], [0.007, 1.452, 6.748], [1.531, 7.574, 6.83], [-6.12, 6.5, 6.977], [0.041, 6.528, 7.145], [3.061, 6.581, 7.092], [-3.044, 6.533, 7.201], [3.088, 4.65, 7.365], [0.011, 4.61, 7.452], [-1.51, 10.748, 7.491], [-3.067, 4.592, 7.537], [-4.494, 8.83, 7.906], [0.103, 2.723, 8.083], [-3.09, 2.737, 8.154], [-1.548, 8.757, 8.158], [1.62, 4.798, 8.746], [-4.64, 4.715, 8.876], [-3.03, 11.024, 8.824], [-1.39, 4.758, 8.958], [-3.107, 8.376, 9.141], [1.635, 2.911, 9.374], [-5.817, 7.149, 9.569], [0.039, 8.986, 9.604], [0.104, 0.396, 9.703], [-1.442, 3.072, 9.829], [3.027, 7.328, 9.865], [-2.931, 6.792, 10.009], [1.617, 6.126, 10.056], [0.066, 7.072, 10.081], [-4.328, 9.079, 10.414], [-4.604, 6.016, 10.514], [-1.389, 5.882, 10.629], [0.306, 3.166, 10.735], [-3.076, 3.416, 10.786], [-1.428, 9.088, 10.981], [-3.089, 10.223, 11.443], [2.318, 5.168, 11.472], [-7.37, 6.121, 11.54], [-3.592, 4.371, 12.596], [1.24, 3.612, 12.618], [-5.874, 6.495, 12.918], [-1.261, 7.973, 12.886], [3.255, 6.45, 12.988], [-1.161, 5.197, 12.99], [-3.659, 9.741, 13.762], [-4.141, 7.587, 13.805], [1.331, 8.124, 13.819], [-1.235, 3.018, 13.819], [0.722, 6.008, 13.951], [-1.622, 10.616, 13.975], [0.54, 1.608, 14.655], [-2.401, 6.221, 14.734], [2.471, 4.787, 14.973], [-0.062, 9.331, 15.032], [-2.569, 4.04, 15.312], [-3.057, 11.766, 15.31], [-5.252, 8.737, 15.446], [-0.432, 7.147, 15.481], [-4.807, 5.816, 16.23], [0.096, 4.259, 16.289], [-2.541, 8.873, 16.278], [2.399, 7.357, 16.288], [0.218, 9.047, 17.214], [0.624, 1.406, 16.929], [-2.091, 5.975, 16.988], [2.876, 4.483, 17.168], [-2.343, 3.819, 17.56], [-5.035, 8.424, 17.624], [-0.134, 6.877, 17.656], [-2.726, 11.52, 17.536], [-0.668, 2.5, 18.433], [-3.355, 7.099, 18.456], [1.546, 5.6, 18.532], [-1.121, 10.214, 18.513], [-3.666, 4.933, 18.922], [1.267, 3.44, 19.002], [-1.423, 8.046, 19.032], [3.545, 6.468, 18.933], [-5.848, 6.678, 19.809], [-0.922, 5.146, 19.825], [-3.576, 9.744, 19.831], [1.36, 8.21, 19.841], [-0.82, 9.96, 20.719], [-0.413, 2.262, 20.638], [-3.089, 6.853, 20.663], [1.852, 5.338, 20.747], [-3.386, 4.699, 21.143], [1.549, 3.169, 21.193], [-1.151, 7.799, 21.227], [3.838, 6.228, 21.152], [-1.729, 3.389, 22.009], [-4.382, 7.992, 22.051], [0.511, 6.482, 22.07], [-2.123, 11.066, 22.1], [-4.686, 5.826, 22.53], [0.23, 4.308, 22.56], [-2.456, 8.92, 22.675], [2.509, 7.343, 22.516], [0.722, 1.408, 23.407], [-1.905, 6.046, 23.459], [3.052, 4.452, 23.503], [0.316, 9.074, 23.419]]}}, {"contact_face": "(103)", "contact_strains_percent": [2.8, -2.2], "area_angstrom2": 55.9, "formula": "Ga48Ni22O73Si24Zr12", "electron_barrier_eV": 0.27, "hole_barrier_eV": 3.92, "interface_energy_J_per_m2": 1.19, "k_mesh": [4, 4, 1], "largest_force_eV_per_angstrom": 0.111, "relaxation_settled": true, "thickest_mixed_layer_angstrom": 0.0, "contact_atoms": 58, "contact_atoms_over_3.6_angstrom_from_the_semiconductors": 39, "structure_from_the_learned_potential": {"lattice_angstrom": [[4.557, 6.128, 0.0], [-4.557, 6.128, 0.0], [-0.501, -2.764, 37.425]], "species": ["Zr", "Zr", "Si", "Si", "Ni", "Ni", "Ni", "Ni", "Si", "Zr", "Zr", "Ni", "Si", "Si", "Si", "O", "O", "O", "O", "Ga", "Ga", "Ga", "O", "O", "O", "Ga", "Ga", "Ga", "O", "O", "O", "O", "O", "O", "Ga", "Ga", "Ga", "O", "O", "O", "Ga", "Ga", "Ga", "O", "O", "O", "O", "O", "O", "Ga", "Ga", "Ga", "O", "O", "O", "Ga", "Ga", "Ga", "O", "O", "O", "O", "O", "O", "Ga", "Ga", "Ga", "O", "O", "O", "Ga", "Ga", "Ga", "O", "O", "O", "O", "O", "O", "Ga", "Ga", "Ga", "O", "O", "O", "Ga", "Ga", "Ga", "O", "O", "O", "O", "O", "O", "Ga", "Ga", "Ga", "O", "O", "O", "Ga", "Ga", "Ga", "O", "O", "O", "O", "O", "O", "Ga", "Ga", "Ga", "O", "O", "O", "Ga", "Ga", "Ga", "O", "O", "O", "O", "O", "O", "Ga", "Ga", "Ga", "O", "O", "O", "Ga", "Ga", "Ga", "O", "O", "O", "Si", "Si", "Si", "Ni", "Zr", "Zr", "Ni", "Si", "Ni", "Ni", "Ni", "Si", "Si", "Zr", "Zr", "Si", "Si", "Ni", "Ni", "Ni", "Ni", "Si", "Si", "Zr", "Zr", "Si", "Si", "Ni", "Ni", "Ni", "Ni", "Si", "Si", "Zr", "Zr", "Si", "Si", "Ni", "Ni", "Ni", "Ni", "Si", "Si"], "cartesian_positions_angstrom": [[-0.418, 8.632, -15.263], [1.86, 5.572, -15.134], [1.279, 2.653, -14.811], [-0.888, 5.786, -14.732], [-2.692, 4.313, -14.542], [-0.42, 1.193, -14.241], [1.79, 7.934, -13.383], [-0.326, 11.039, -13.387], [2.375, 3.749, -12.994], [-0.489, 3.667, -12.975], [-2.715, 6.68, -12.758], [-0.412, 8.7, -12.624], [0.158, 6.574, -12.475], [3.073, 6.487, -12.384], [1.443, 9.937, -12.323], [1.252, 3.787, -11.714], [-3.002, 6.5, -10.784], [0.073, 6.235, -10.774], [3.044, 6.294, -10.735], [0.02, 9.472, -10.259], [-1.657, 3.399, -10.23], [1.463, 3.266, -9.93], [-0.124, 2.358, -9.875], [-1.503, 8.504, -9.802], [1.493, 8.453, -9.675], [-1.495, 6.595, -9.493], [0.008, 0.463, -9.483], [1.522, 6.591, -9.456], [0.018, 10.834, -8.927], [-1.54, 4.726, -8.884], [1.515, 4.714, -8.812], [-3.047, 6.773, -8.138], [-0.018, 6.734, -8.117], [3.051, 6.723, -8.113], [-3.04, 4.841, -7.442], [3.044, 4.854, -7.393], [-0.01, 4.862, -7.382], [0.006, 2.944, -7.15], [-1.526, 9.074, -7.125], [1.521, 9.079, -7.077], [3.04, 8.084, -6.802], [-0.0, 8.091, -6.799], [-3.04, 8.078, -6.779], [-1.532, 5.214, -6.278], [0.011, 11.334, -6.286], [1.518, 5.222, -6.264], [3.044, 7.604, -5.044], [-0.005, 7.603, -5.043], [-3.04, 7.598, -5.034], [-1.519, 4.751, -4.484], [0.0, 10.878, -4.484], [1.519, 4.751, -4.484], [-1.519, 9.885, -4.196], [0.0, 3.757, -4.196], [1.519, 9.885, -4.196], [-1.519, 7.976, -3.866], [0.0, 1.848, -3.866], [1.519, 7.976, -3.866], [-1.519, 6.085, -3.178], [0.0, 12.213, -3.178], [1.519, 6.085, -3.178], [3.038, 8.141, -2.462], [0.0, 8.141, -2.462], [-3.038, 8.141, -2.462], [3.038, 6.251, -1.775], [0.0, 6.251, -1.775], [-3.038, 6.251, -1.775], [3.038, 4.341, -1.445], [0.0, 4.341, -1.445], [-3.038, 4.341, -1.445], [-1.519, 3.348, -1.156], [0.0, 9.476, -1.156], [1.519, 3.348, -1.156], [-1.519, 6.604, -0.616], [0.0, 0.476, -0.616], [1.519, 6.604, -0.616], [-1.519, 2.88, 0.616], [0.0, 9.008, 0.616], [1.519, 2.88, 0.616], [-1.519, 6.136, 1.156], [0.0, 0.008, 1.156], [1.519, 6.136, 1.156], [3.038, 5.143, 1.445], [0.0, 5.143, 1.445], [-3.038, 5.143, 1.445], [-1.519, 9.361, 1.775], [0.0, 3.233, 1.775], [1.519, 9.361, 1.775], [-1.519, 7.471, 2.462], [0.0, 1.343, 2.462], [1.519, 7.471, 2.462], [-1.519, 3.399, 3.178], [0.0, 9.527, 3.178], [1.519, 3.399, 3.178], [3.038, 7.636, 3.866], [0.0, 7.636, 3.866], [-3.038, 7.636, 3.866], [3.038, 5.727, 4.196], [0.0, 5.727, 4.196], [-3.038, 5.727, 4.196], [-1.519, 4.734, 4.484], [0.0, 10.861, 4.484], [1.519, 4.734, 4.484], [-1.518, 8.017, 5.032], [-0.006, 1.881, 5.033], [1.524, 8.004, 5.041], [-1.521, 4.287, 6.284], [0.005, 10.43, 6.283], [1.52, 4.3, 6.285], [-0.005, 1.398, 6.778], [1.522, 7.51, 6.786], [-1.514, 7.526, 6.78], [-3.039, 6.563, 7.11], [0.001, 6.548, 7.114], [3.041, 6.571, 7.224], [3.042, 4.648, 7.423], [-3.031, 4.672, 7.422], [-0.005, 4.657, 7.435], [-1.49, 8.861, 8.096], [-0.013, 2.723, 8.102], [1.529, 8.85, 8.111], [0.001, 10.92, 8.848], [1.541, 4.766, 8.862], [-1.522, 4.816, 8.872], [1.532, 2.867, 9.408], [-1.572, 2.879, 9.416], [0.015, 8.957, 9.455], [-2.961, 7.124, 9.805], [0.085, 7.074, 9.84], [3.082, 7.125, 10.217], [-4.444, 6.032, 10.22], [-1.42, 6.088, 10.307], [1.53, 5.969, 10.342], [-0.098, 3.195, 10.576], [-1.485, 9.27, 10.659], [1.494, 9.426, 10.676], [-0.217, 3.763, 12.115], [-1.566, 9.71, 12.293], [-3.063, 6.761, 12.311], [1.436, 5.163, 12.545], [1.21, 9.988, 12.585], [3.335, 6.943, 12.63], [-1.188, 5.665, 12.811], [0.503, 7.207, 12.896], [1.226, 2.602, 13.294], [-1.126, 3.327, 14.166], [-3.525, 6.325, 14.426], [-0.735, 10.993, 14.502], [1.705, 8.045, 14.701], [-1.143, 8.153, 14.969], [1.07, 5.148, 15.1], [0.525, 2.224, 15.362], [-1.696, 5.3, 15.188], [3.397, 6.895, 15.604], [1.117, 10.048, 15.55], [-1.111, 10.674, 16.757], [1.179, 7.631, 16.839], [1.733, 3.139, 17.099], [-0.583, 6.21, 17.064], [-1.11, 3.329, 17.402], [-3.374, 6.371, 17.421], [2.922, 6.536, 17.753], [0.644, 9.641, 17.733], [1.193, 5.15, 18.005], [-1.066, 8.216, 18.005], [1.252, 2.758, 19.247], [-1.023, 5.819, 19.241], [-0.471, 1.362, 19.507], [-2.744, 4.415, 19.528], [1.276, 7.665, 19.863], [-0.995, 10.717, 19.851], [0.759, 4.761, 20.164], [-1.555, 7.833, 20.16], [-0.978, 3.368, 20.463], [-3.283, 6.418, 20.467], [3.586, 7.13, 21.668], [1.37, 10.153, 21.715], [1.94, 5.646, 21.959], [-0.388, 8.781, 21.913]]}, "structure_relaxed_in_r2scan": {"lattice_angstrom": [[4.557, 6.128, 0.0], [-4.557, 6.128, 0.0], [-0.502, -2.677, 37.406]], "species": ["Zr", "Zr", "Si", "Si", "Ni", "Ni", "Ni", "Ni", "Si", "Zr", "Zr", "Ni", "Si", "Si", "Si", "O", "O", "O", "O", "Ga", "Ga", "Ga", "O", "O", "O", "Ga", "Ga", "Ga", "O", "O", "O", "O", "O", "O", "Ga", "Ga", "Ga", "O", "O", "O", "Ga", "Ga", "Ga", "O", "O", "O", "O", "O", "O", "Ga", "Ga", "Ga", "O", "O", "O", "Ga", "Ga", "Ga", "O", "O", "O", "O", "O", "O", "Ga", "Ga", "Ga", "O", "O", "O", "Ga", "Ga", "Ga", "O", "O", "O", "O", "O", "O", "Ga", "Ga", "Ga", "O", "O", "O", "Ga", "Ga", "Ga", "O", "O", "O", "O", "O", "O", "Ga", "Ga", "Ga", "O", "O", "O", "Ga", "Ga", "Ga", "O", "O", "O", "O", "O", "O", "Ga", "Ga", "Ga", "O", "O", "O", "Ga", "Ga", "Ga", "O", "O", "O", "O", "O", "O", "Ga", "Ga", "Ga", "O", "O", "O", "Ga", "Ga", "Ga", "O", "O", "O", "Si", "Si", "Si", "Ni", "Zr", "Zr", "Ni", "Si", "Ni", "Ni", "Ni", "Si", "Si", "Zr", "Zr", "Si", "Si", "Ni", "Ni", "Ni", "Ni", "Si", "Si", "Zr", "Zr", "Si", "Si", "Ni", "Ni", "Ni", "Ni", "Si", "Si", "Zr", "Zr", "Si", "Si", "Ni", "Ni", "Ni", "Ni", "Si", "Si"], "cartesian_positions_angstrom": [[-0.49, 8.593, -15.225], [1.774, 5.566, -15.104], [1.209, 2.622, -14.801], [-0.964, 5.767, -14.734], [-2.78, 4.301, -14.52], [-0.511, 1.18, -14.293], [1.75, 7.928, -13.354], [-0.405, 11.035, -13.391], [2.31, 3.72, -13.016], [-0.531, 3.646, -12.964], [-2.797, 6.672, -12.775], [-0.449, 8.7, -12.601], [0.101, 6.555, -12.482], [3.093, 6.54, -12.364], [1.371, 9.953, -12.304], [1.234, 3.762, -11.697], [-3.005, 6.53, -10.747], [0.075, 6.255, -10.756], [3.052, 6.293, -10.71], [0.066, 9.486, -10.219], [-1.627, 3.395, -10.236], [1.486, 3.261, -9.935], [-0.1, 2.371, -9.79], [-1.473, 8.521, -9.79], [1.524, 8.459, -9.626], [-1.483, 6.601, -9.522], [0.027, 0.479, -9.478], [1.532, 6.594, -9.47], [0.025, 10.852, -8.87], [-1.533, 4.735, -8.861], [1.527, 4.713, -8.799], [-3.034, 6.783, -8.109], [-0.009, 6.744, -8.108], [3.057, 6.731, -8.091], [-3.031, 4.863, -7.441], [3.052, 4.87, -7.397], [-0.009, 4.874, -7.401], [0.008, 2.963, -7.091], [-1.518, 9.09, -7.086], [1.525, 9.1, -7.033], [3.042, 8.095, -6.806], [0.007, 8.098, -6.804], [-3.034, 8.093, -6.776], [-1.524, 5.223, -6.262], [0.014, 11.345, -6.264], [1.519, 5.223, -6.253], [3.044, 7.622, -5.03], [-0.003, 7.62, -5.031], [-3.038, 7.617, -5.018], [-1.519, 4.751, -4.484], [0.0, 10.878, -4.484], [1.519, 4.751, -4.484], [-1.519, 9.885, -4.196], [0.0, 3.757, -4.196], [1.519, 9.885, -4.196], [-1.519, 7.976, -3.866], [0.0, 1.848, -3.866], [1.519, 7.976, -3.866], [-1.519, 6.085, -3.178], [0.0, 12.213, -3.178], [1.519, 6.085, -3.178], [3.038, 8.141, -2.462], [0.0, 8.141, -2.462], [-3.038, 8.141, -2.462], [3.038, 6.251, -1.775], [0.0, 6.251, -1.775], [-3.038, 6.251, -1.775], [3.038, 4.341, -1.445], [0.0, 4.341, -1.445], [-3.038, 4.341, -1.445], [-1.519, 3.348, -1.156], [0.0, 9.476, -1.156], [1.519, 3.348, -1.156], [-1.519, 6.604, -0.616], [0.0, 0.476, -0.616], [1.519, 6.604, -0.616], [-1.519, 2.88, 0.616], [0.0, 9.008, 0.616], [1.519, 2.88, 0.616], [-1.519, 6.136, 1.156], [0.0, 0.008, 1.156], [1.519, 6.136, 1.156], [3.038, 5.143, 1.445], [0.0, 5.143, 1.445], [-3.038, 5.143, 1.445], [-1.519, 9.361, 1.775], [0.0, 3.233, 1.775], [1.519, 9.361, 1.775], [-1.519, 7.471, 2.462], [0.0, 1.343, 2.462], [1.519, 7.471, 2.462], [-1.519, 3.399, 3.178], [0.0, 9.527, 3.178], [1.519, 3.399, 3.178], [3.038, 7.636, 3.866], [0.0, 7.636, 3.866], [-3.038, 7.636, 3.866], [3.038, 5.727, 4.196], [0.0, 5.727, 4.196], [-3.038, 5.727, 4.196], [-1.519, 4.734, 4.484], [0.0, 10.861, 4.484], [1.519, 4.734, 4.484], [-1.516, 7.996, 5.016], [-0.004, 1.86, 5.019], [1.526, 7.982, 5.027], [-1.51, 4.275, 6.269], [0.016, 10.411, 6.266], [1.531, 4.281, 6.266], [0.007, 1.374, 6.777], [1.532, 7.484, 6.783], [-1.505, 7.498, 6.775], [-3.03, 6.53, 7.058], [0.011, 6.518, 7.074], [3.052, 6.538, 7.172], [3.057, 4.616, 7.433], [-3.019, 4.646, 7.437], [0.01, 4.63, 7.446], [-1.473, 8.831, 8.071], [0.002, 2.7, 8.082], [1.549, 8.822, 8.092], [0.023, 10.889, 8.829], [1.567, 4.741, 8.834], [-1.5, 4.79, 8.848], [1.548, 2.824, 9.4], [-1.557, 2.855, 9.424], [0.044, 8.926, 9.451], [-2.95, 7.077, 9.754], [0.118, 7.042, 9.823], [3.12, 7.12, 10.168], [-4.411, 5.99, 10.261], [-1.41, 6.086, 10.31], [1.583, 5.956, 10.334], [-0.056, 3.197, 10.549], [-1.478, 9.204, 10.616], [1.516, 9.404, 10.656], [-0.162, 3.79, 12.083], [-1.522, 9.708, 12.228], [-2.948, 6.837, 12.428], [1.514, 5.145, 12.522], [1.223, 10.011, 12.578], [3.395, 7.003, 12.615], [-1.12, 5.678, 12.77], [0.549, 7.18, 12.931], [1.259, 2.68, 13.322], [-1.123, 3.357, 14.073], [-3.619, 6.336, 14.455], [-0.817, 11.05, 14.462], [1.713, 8.104, 14.707], [-1.154, 8.157, 14.94], [1.019, 5.197, 15.085], [0.459, 2.244, 15.341], [-1.763, 5.29, 15.15], [3.343, 6.924, 15.659], [1.018, 10.072, 15.543], [-1.187, 10.691, 16.713], [1.13, 7.662, 16.843], [1.668, 3.18, 17.082], [-0.648, 6.239, 17.031], [-1.168, 3.348, 17.361], [-3.431, 6.389, 17.403], [2.863, 6.547, 17.773], [0.576, 9.676, 17.725], [1.122, 5.193, 18.004], [-1.126, 8.251, 17.978], [1.19, 2.798, 19.226], [-1.084, 5.86, 19.212], [-0.527, 1.413, 19.504], [-2.812, 4.476, 19.513], [1.21, 7.71, 19.862], [-1.076, 10.755, 19.842], [0.684, 4.802, 20.163], [-1.62, 7.869, 20.145], [-1.053, 3.415, 20.437], [-3.353, 6.474, 20.464], [3.507, 7.202, 21.66], [1.29, 10.211, 21.687], [1.856, 5.725, 21.95], [-0.461, 8.842, 21.896]]}}, {"contact_face": "(101)", "contact_strains_percent": [2.3, -6.2], "area_angstrom2": 74.5, "formula": "Ga64Ni32O103Si32Zr20", "electron_barrier_eV": 0.17, "hole_barrier_eV": 4.01, "interface_energy_J_per_m2": -0.07, "k_mesh": [4, 4, 1], "largest_force_eV_per_angstrom": 0.042, "relaxation_settled": true, "thickest_mixed_layer_angstrom": 0.0, "contact_atoms": 84, "contact_atoms_over_3.6_angstrom_from_the_semiconductors": 54, "structure_from_the_learned_potential": {"lattice_angstrom": [[4.557, 6.128, 0.0], [-7.596, 6.128, 0.0], [3.33, -3.433, 39.592]], "species": ["Ni", "Ni", "Ni", "Ni", "Si", "Si", "Si", "Si", "Si", "Si", "Ni", "Ni", "Si", "Si", "Ni", "Zr", "Zr", "Zr", "Zr", "Ni", "O", "O", "O", "O", "O", "O", "O", "Ga", "O", "Ga", "O", "Ga", "Ga", "O", "O", "Ga", "Ga", "Ga", "Ga", "O", "O", "O", "O", "O", "O", "O", "O", "Ga", "Ga", "Ga", "Ga", "O", "O", "O", "O", "Ga", "Ga", "Ga", "Ga", "O", "O", "O", "O", "O", "O", "O", "O", "Ga", "Ga", "Ga", "Ga", "O", "O", "O", "O", "Ga", "Ga", "Ga", "Ga", "O", "O", "O", "O", "O", "O", "O", "O", "Ga", "Ga", "Ga", "Ga", "O", "O", "O", "O", "Ga", "Ga", "Ga", "Ga", "O", "O", "O", "O", "O", "O", "O", "O", "Ga", "Ga", "Ga", "Ga", "O", "O", "O", "O", "Ga", "Ga", "Ga", "Ga", "O", "O", "O", "O", "O", "O", "O", "O", "Ga", "Ga", "Ga", "Ga", "O", "O", "O", "O", "Ga", "Ga", "Ga", "Ga", "O", "O", "O", "O", "O", "O", "O", "O", "Ga", "Ga", "Ga", "Ga", "O", "O", "O", "O", "Ga", "Ga", "Ga", "Ga", "O", "O", "O", "O", "O", "O", "O", "O", "Ga", "Ga", "Ga", "O", "Ga", "O", "Ga", "Ga", "O", "Ga", "Ga", "O", "O", "O", "O", "O", "O", "O", "O", "O", "Zr", "Zr", "Zr", "Zr", "Ni", "Ni", "Ni", "Ni", "Si", "Si", "Si", "Si", "Si", "Si", "Si", "Si", "Ni", "Ni", "Ni", "Ni", "Zr", "Zr", "Zr", "Zr", "Ni", "Ni", "Ni", "Ni", "Si", "Si", "Si", "Si", "Si", "Si", "Si", "Si", "Ni", "Ni", "Ni", "Ni", "Zr", "Zr", "Zr", "Zr", "Ni", "Ni", "Ni", "Ni", "Si", "Si", "Si", "Si", "Si", "Si", "Si", "Si", "Ni", "Ni", "Ni", "Ni", "Zr", "Zr", "Zr", "Zr"], "cartesian_positions_angstrom": [[-5.286, 6.879, -15.289], [-0.483, 5.435, -15.269], [-2.603, 2.284, -15.285], [-2.991, 9.85, -15.218], [-2.489, 4.556, -14.849], [-4.985, 9.053, -14.828], [-0.171, 7.629, -14.796], [-7.004, 5.736, -14.485], [0.952, 4.311, -14.037], [-1.152, 1.197, -13.871], [1.38, 6.442, -13.787], [-3.474, 7.769, -13.757], [-4.245, 5.665, -13.684], [-1.632, 9.018, -13.608], [-0.953, 3.381, -13.607], [-3.471, 2.986, -12.794], [-6.203, 7.701, -12.631], [3.194, 4.905, -12.391], [-1.509, 6.066, -12.325], [-5.737, 4.733, -12.257], [-1.75, 4.014, -11.868], [1.842, 3.458, -11.702], [-2.88, 10.108, -11.542], [-6.032, 6.449, -10.91], [-0.128, 6.212, -10.801], [-2.853, 6.347, -10.756], [3.005, 6.063, -10.724], [-0.128, 9.641, -10.37], [1.446, 8.439, -10.303], [-1.569, 3.334, -10.118], [-0.055, 2.282, -10.069], [-2.981, 9.345, -9.896], [1.53, 3.223, -9.896], [-1.415, 8.472, -9.726], [-4.508, 8.393, -9.694], [1.451, 6.548, -9.656], [-4.481, 6.508, -9.619], [-0.031, 0.395, -9.538], [-1.488, 6.594, -9.382], [-4.537, 4.717, -8.908], [1.48, 4.688, -8.828], [-1.522, 4.644, -8.835], [-3.031, 10.822, -8.78], [3.001, 6.767, -8.2], [-6.101, 6.746, -8.188], [0.04, 6.729, -8.141], [-3.007, 6.728, -8.09], [-6.083, 4.878, -7.401], [-3.04, 4.838, -7.418], [3.036, 4.889, -7.38], [0.01, 4.836, -7.389], [-3.043, 2.915, -7.257], [0.016, 2.904, -7.22], [-4.565, 9.084, -7.103], [-1.536, 9.088, -7.102], [-1.523, 1.943, -6.831], [-0.006, 8.093, -6.821], [-6.07, 8.042, -6.807], [-3.048, 8.078, -6.774], [-3.044, 11.393, -6.257], [-4.556, 5.2, -6.287], [1.518, 5.227, -6.266], [-1.513, 5.174, -6.28], [0.003, 7.619, -5.061], [-1.522, 1.506, -5.066], [-3.041, 7.587, -5.032], [-6.078, 7.6, -5.047], [-3.038, 10.878, -4.484], [-4.557, 4.751, -4.484], [1.519, 4.751, -4.484], [-1.519, 4.751, -4.484], [0.0, 3.757, -4.196], [-4.557, 9.885, -4.196], [-3.038, 3.757, -4.196], [-1.519, 9.885, -4.196], [0.0, 1.848, -3.866], [-4.557, 7.976, -3.866], [1.519, 7.976, -3.866], [-1.519, 7.976, -3.866], [-3.038, 12.213, -3.178], [-4.557, 6.085, -3.178], [1.519, 6.085, -3.178], [-1.519, 6.085, -3.178], [0.0, 8.141, -2.462], [-1.519, 2.013, -2.462], [-3.038, 8.141, -2.462], [-6.076, 8.141, -2.462], [0.0, 6.251, -1.775], [3.038, 6.251, -1.775], [-3.038, 6.251, -1.775], [-6.076, 6.251, -1.775], [0.0, 4.341, -1.445], [3.038, 4.341, -1.445], [-3.038, 4.341, -1.445], [-1.519, 10.469, -1.445], [0.0, 9.476, -1.156], [-1.519, 3.348, -1.156], [-3.038, 9.476, -1.156], [1.519, 3.348, -1.156], [0.0, 0.476, -0.616], [-4.557, 6.604, -0.616], [1.519, 6.604, -0.616], [-1.519, 6.604, -0.616], [0.0, 9.008, 0.616], [-1.519, 2.88, 0.616], [-3.038, 9.008, 0.616], [1.519, 2.88, 0.616], [0.0, 0.008, 1.156], [-4.557, 6.136, 1.156], [1.519, 6.136, 1.156], [-1.519, 6.136, 1.156], [0.0, 5.143, 1.445], [3.038, 5.143, 1.445], [-3.038, 5.143, 1.445], [-6.076, 5.143, 1.445], [0.0, 3.233, 1.775], [-4.557, 9.361, 1.775], [-3.038, 3.233, 1.775], [-1.519, 9.361, 1.775], [0.0, 1.343, 2.462], [-4.557, 7.471, 2.462], [1.519, 7.471, 2.462], [-1.519, 7.471, 2.462], [0.0, 9.527, 3.178], [-1.519, 3.399, 3.178], [-3.038, 9.527, 3.178], [1.519, 3.399, 3.178], [0.0, 7.636, 3.866], [-1.519, 1.509, 3.866], [-3.038, 7.636, 3.866], [-6.076, 7.636, 3.866], [0.0, 5.727, 4.196], [3.038, 5.727, 4.196], [-3.038, 5.727, 4.196], [-6.076, 5.727, 4.196], [-4.557, 4.734, 4.484], [-1.519, 4.734, 4.484], [-3.038, 10.861, 4.484], [1.519, 4.734, 4.484], [0.001, 1.88, 5.049], [-4.549, 7.977, 5.073], [1.516, 8.004, 5.05], [-1.521, 8.008, 5.052], [-4.571, 4.305, 6.278], [-1.516, 4.259, 6.266], [-3.036, 10.39, 6.272], [1.522, 4.233, 6.265], [-1.511, 7.548, 6.803], [1.521, 7.518, 6.804], [-0.007, 1.434, 6.808], [-4.543, 7.551, 6.845], [3.046, 6.519, 7.116], [-0.009, 6.52, 7.138], [-6.082, 6.58, 7.206], [-3.015, 6.564, 7.257], [-3.035, 4.617, 7.378], [-1.531, 10.79, 7.392], [3.033, 4.598, 7.39], [0.004, 4.578, 7.397], [-3.075, 2.762, 8.094], [-1.549, 8.891, 8.153], [0.015, 2.717, 8.189], [-4.532, 8.879, 8.193], [-2.996, 10.952, 8.837], [-4.54, 4.852, 8.846], [-1.539, 4.728, 8.834], [1.468, 4.779, 8.834], [-0.002, 9.068, 9.394], [1.527, 2.948, 9.572], [-2.987, 9.132, 9.652], [2.919, 7.192, 9.721], [-1.581, 2.965, 9.701], [-0.046, 7.195, 9.773], [-0.044, 0.175, 9.902], [-1.533, 6.195, 9.917], [-6.02, 7.178, 10.029], [1.434, 6.19, 10.038], [-4.539, 6.134, 10.162], [-3.038, 7.24, 10.161], [-4.525, 9.574, 10.744], [-3.205, 3.178, 10.797], [-1.367, 9.416, 10.825], [-0.02, 2.901, 10.904], [-1.439, 5.453, 11.571], [4.261, 6.016, 11.713], [1.357, 5.456, 11.693], [-4.296, 5.516, 11.923], [0.018, 9.578, 12.36], [2.945, 4.571, 12.436], [0.117, 1.76, 12.671], [-2.509, 6.418, 12.911], [-0.087, 4.843, 12.957], [-5.09, 6.075, 13.682], [2.148, 7.832, 13.811], [-2.879, 9.153, 13.856], [0.188, 6.906, 13.892], [-4.89, 8.253, 13.926], [-1.79, 3.784, 13.965], [-2.433, 11.274, 14.117], [1.006, 3.656, 14.644], [3.505, 6.498, 14.945], [-3.608, 4.92, 14.979], [-1.425, 8.029, 15.032], [1.49, 5.72, 15.307], [-3.493, 7.188, 15.423], [-1.053, 10.198, 15.436], [-0.72, 2.521, 15.473], [-3.953, 10.033, 16.307], [-1.234, 5.472, 16.324], [-6.202, 6.953, 16.287], [1.047, 8.492, 16.367], [3.212, 6.794, 17.163], [-1.774, 8.309, 17.209], [0.932, 3.775, 16.931], [-4.018, 5.259, 17.149], [1.233, 5.893, 17.572], [-3.76, 7.431, 17.652], [-0.98, 2.832, 17.659], [-1.416, 10.461, 17.649], [-0.409, 7.174, 18.538], [-5.46, 8.745, 18.46], [-2.677, 4.12, 18.5], [-3.081, 11.745, 18.524], [2.524, 4.75, 18.958], [-2.396, 6.3, 18.982], [0.247, 1.629, 19.045], [-0.086, 9.341, 19.039], [-2.888, 9.146, 19.874], [-0.215, 4.549, 19.848], [-5.162, 6.082, 19.868], [2.052, 7.598, 19.866], [4.233, 5.858, 20.745], [-0.697, 7.412, 20.748], [1.923, 2.808, 20.695], [-2.97, 4.404, 20.679], [2.259, 4.967, 21.177], [-2.686, 6.546, 21.208], [-0.054, 1.912, 21.217], [-0.306, 9.543, 21.272], [0.605, 6.262, 22.109], [-4.347, 7.833, 22.105], [-1.758, 3.193, 22.076], [-2.018, 10.854, 22.086], [-4.011, 9.988, 22.6], [-1.371, 5.355, 22.561], [-6.306, 6.904, 22.582], [0.897, 8.372, 22.804], [-1.808, 8.238, 23.392], [0.772, 3.662, 23.311], [-4.112, 5.192, 23.422], [3.067, 6.692, 23.359]]}, "structure_relaxed_in_r2scan": {"lattice_angstrom": [[4.557, 6.128, 0.0], [-7.596, 6.128, 0.0], [3.295, -3.444, 39.583]], "species": ["Ni", "Ni", "Ni", "Ni", "Si", "Si", "Si", "Si", "Si", "Si", "Ni", "Ni", "Si", "Si", "Ni", "Zr", "Zr", "Zr", "Zr", "Ni", "O", "O", "O", "O", "O", "O", "O", "Ga", "O", "Ga", "O", "Ga", "Ga", "O", "O", "Ga", "Ga", "Ga", "Ga", "O", "O", "O", "O", "O", "O", "O", "O", "Ga", "Ga", "Ga", "Ga", "O", "O", "O", "O", "Ga", "Ga", "Ga", "Ga", "O", "O", "O", "O", "O", "O", "O", "O", "Ga", "Ga", "Ga", "Ga", "O", "O", "O", "O", "Ga", "Ga", "Ga", "Ga", "O", "O", "O", "O", "O", "O", "O", "O", "Ga", "Ga", "Ga", "Ga", "O", "O", "O", "O", "Ga", "Ga", "Ga", "Ga", "O", "O", "O", "O", "O", "O", "O", "O", "Ga", "Ga", "Ga", "Ga", "O", "O", "O", "O", "Ga", "Ga", "Ga", "Ga", "O", "O", "O", "O", "O", "O", "O", "O", "Ga", "Ga", "Ga", "Ga", "O", "O", "O", "O", "Ga", "Ga", "Ga", "Ga", "O", "O", "O", "O", "O", "O", "O", "O", "Ga", "Ga", "Ga", "Ga", "O", "O", "O", "O", "Ga", "Ga", "Ga", "Ga", "O", "O", "O", "O", "O", "O", "O", "O", "Ga", "Ga", "Ga", "O", "Ga", "O", "Ga", "Ga", "O", "Ga", "Ga", "O", "O", "O", "O", "O", "O", "O", "O", "O", "Zr", "Zr", "Zr", "Zr", "Ni", "Ni", "Ni", "Ni", "Si", "Si", "Si", "Si", "Si", "Si", "Si", "Si", "Ni", "Ni", "Ni", "Ni", "Zr", "Zr", "Zr", "Zr", "Ni", "Ni", "Ni", "Ni", "Si", "Si", "Si", "Si", "Si", "Si", "Si", "Si", "Ni", "Ni", "Ni", "Ni", "Zr", "Zr", "Zr", "Zr", "Ni", "Ni", "Ni", "Ni", "Si", "Si", "Si", "Si", "Si", "Si", "Si", "Si", "Ni", "Ni", "Ni", "Ni", "Zr", "Zr", "Zr", "Zr"], "cartesian_positions_angstrom": [[-5.27, 6.908, -15.289], [-0.484, 5.495, -15.255], [-2.553, 2.302, -15.276], [-2.987, 9.89, -15.241], [-2.472, 4.581, -14.843], [-4.974, 9.098, -14.814], [-0.122, 7.678, -14.798], [-7.043, 5.792, -14.515], [0.962, 4.346, -14.057], [-1.165, 1.218, -13.809], [1.36, 6.483, -13.722], [-3.496, 7.818, -13.708], [-4.226, 5.688, -13.658], [-1.612, 9.055, -13.664], [-0.939, 3.416, -13.601], [-3.454, 3.063, -12.777], [-6.201, 7.769, -12.656], [3.201, 4.876, -12.428], [-1.495, 6.032, -12.371], [-5.78, 4.752, -12.28], [-1.723, 4.02, -11.821], [1.846, 3.477, -11.633], [-2.878, 10.103, -11.528], [-6.039, 6.468, -10.89], [-0.142, 6.214, -10.765], [-2.845, 6.362, -10.731], [3.017, 6.028, -10.698], [-0.121, 9.647, -10.351], [1.455, 8.426, -10.246], [-1.567, 3.33, -10.09], [-0.057, 2.288, -9.994], [-2.988, 9.342, -9.894], [1.536, 3.211, -9.857], [-1.413, 8.495, -9.672], [-4.502, 8.384, -9.619], [1.454, 6.531, -9.698], [-4.468, 6.5, -9.696], [-0.027, 0.386, -9.558], [-1.482, 6.606, -9.388], [-4.543, 4.743, -8.873], [1.483, 4.681, -8.784], [-1.521, 4.64, -8.792], [-3.03, 10.817, -8.756], [3.007, 6.762, -8.166], [-6.128, 6.749, -8.147], [0.034, 6.73, -8.11], [-2.978, 6.735, -8.055], [-6.078, 4.9, -7.414], [-3.04, 4.864, -7.421], [3.036, 4.908, -7.388], [0.008, 4.854, -7.39], [-3.043, 2.937, -7.19], [0.013, 2.926, -7.141], [-4.568, 9.101, -7.04], [-1.53, 9.112, -7.043], [-1.523, 1.945, -6.832], [-0.009, 8.098, -6.825], [-6.07, 8.047, -6.805], [-3.044, 8.093, -6.779], [-3.044, 11.393, -6.237], [-4.555, 5.218, -6.263], [1.518, 5.24, -6.243], [-1.512, 5.187, -6.254], [0.003, 7.637, -5.04], [-1.523, 1.52, -5.043], [-3.04, 7.61, -5.013], [-6.077, 7.614, -5.024], [-3.038, 10.878, -4.484], [-4.557, 4.751, -4.484], [1.519, 4.751, -4.484], [-1.519, 4.751, -4.484], [0.0, 3.757, -4.196], [-4.557, 9.885, -4.196], [-3.038, 3.757, -4.196], [-1.519, 9.885, -4.196], [0.0, 1.848, -3.866], [-4.557, 7.976, -3.866], [1.519, 7.976, -3.866], [-1.519, 7.976, -3.866], [-3.038, 12.213, -3.178], [-4.557, 6.085, -3.178], [1.519, 6.085, -3.178], [-1.519, 6.085, -3.178], [0.0, 8.141, -2.462], [-1.519, 2.013, -2.462], [-3.038, 8.141, -2.462], [-6.076, 8.141, -2.462], [0.0, 6.251, -1.775], [3.038, 6.251, -1.775], [-3.038, 6.251, -1.775], [-6.076, 6.251, -1.775], [0.0, 4.341, -1.445], [3.038, 4.341, -1.445], [-3.038, 4.341, -1.445], [-1.519, 10.469, -1.445], [0.0, 9.476, -1.156], [-1.519, 3.348, -1.156], [-3.038, 9.476, -1.156], [1.519, 3.348, -1.156], [0.0, 0.476, -0.616], [-4.557, 6.604, -0.616], [1.519, 6.604, -0.616], [-1.519, 6.604, -0.616], [0.0, 9.008, 0.616], [-1.519, 2.88, 0.616], [-3.038, 9.008, 0.616], [1.519, 2.88, 0.616], [0.0, 0.008, 1.156], [-4.557, 6.136, 1.156], [1.519, 6.136, 1.156], [-1.519, 6.136, 1.156], [0.0, 5.143, 1.445], [3.038, 5.143, 1.445], [-3.038, 5.143, 1.445], [-6.076, 5.143, 1.445], [0.0, 3.233, 1.775], [-4.557, 9.361, 1.775], [-3.038, 3.233, 1.775], [-1.519, 9.361, 1.775], [0.0, 1.343, 2.462], [-4.557, 7.471, 2.462], [1.519, 7.471, 2.462], [-1.519, 7.471, 2.462], [0.0, 9.527, 3.178], [-1.519, 3.399, 3.178], [-3.038, 9.527, 3.178], [1.519, 3.399, 3.178], [0.0, 7.636, 3.866], [-1.519, 1.509, 3.866], [-3.038, 7.636, 3.866], [-6.076, 7.636, 3.866], [0.0, 5.727, 4.196], [3.038, 5.727, 4.196], [-3.038, 5.727, 4.196], [-6.076, 5.727, 4.196], [-4.557, 4.734, 4.484], [-1.519, 4.734, 4.484], [-3.038, 10.861, 4.484], [1.519, 4.734, 4.484], [0.001, 1.865, 5.024], [-4.548, 7.961, 5.051], [1.516, 7.981, 5.027], [-1.521, 7.987, 5.032], [-4.576, 4.298, 6.251], [-1.515, 4.24, 6.248], [-3.037, 10.383, 6.25], [1.531, 4.236, 6.243], [-1.51, 7.536, 6.806], [1.513, 7.503, 6.806], [-0.002, 1.429, 6.806], [-4.542, 7.541, 6.849], [3.048, 6.511, 7.061], [-0.014, 6.487, 7.07], [-6.078, 6.555, 7.129], [-3.015, 6.536, 7.19], [-3.037, 4.582, 7.385], [-1.53, 10.771, 7.397], [3.038, 4.588, 7.403], [0.008, 4.549, 7.406], [-3.135, 2.753, 8.041], [-1.555, 8.889, 8.116], [0.082, 2.722, 8.136], [-4.527, 8.874, 8.165], [-3.012, 10.963, 8.802], [-4.543, 4.849, 8.805], [-1.54, 4.691, 8.83], [1.486, 4.79, 8.804], [-0.011, 9.056, 9.396], [1.538, 2.946, 9.572], [-2.982, 9.141, 9.693], [2.923, 7.24, 9.659], [-1.59, 3.011, 9.87], [-0.048, 7.172, 9.701], [-0.052, 0.197, 9.874], [-1.525, 6.179, 9.919], [-6.012, 7.165, 9.96], [1.456, 6.214, 10.011], [-4.54, 6.122, 10.145], [-3.038, 7.221, 10.101], [-4.537, 9.583, 10.721], [-3.241, 3.153, 10.787], [-1.368, 9.413, 10.774], [0.014, 2.883, 10.905], [-1.44, 5.375, 11.53], [4.242, 6.003, 11.655], [1.356, 5.484, 11.66], [-4.316, 5.496, 11.887], [-0.025, 9.599, 12.426], [2.918, 4.587, 12.461], [0.15, 1.684, 12.717], [-2.521, 6.352, 12.907], [-0.099, 4.788, 12.878], [-5.096, 6.051, 13.675], [2.137, 7.772, 13.757], [-2.833, 9.102, 13.783], [0.174, 6.819, 13.917], [-4.863, 8.245, 13.878], [-1.826, 3.74, 13.933], [-2.439, 11.235, 14.105], [1.03, 3.625, 14.645], [3.504, 6.459, 14.93], [-3.618, 4.901, 14.965], [-1.437, 7.983, 15.009], [1.509, 5.683, 15.328], [-3.515, 7.178, 15.404], [-1.047, 10.145, 15.416], [-0.733, 2.494, 15.462], [-3.953, 10.0, 16.291], [-1.245, 5.441, 16.32], [-6.196, 6.928, 16.265], [1.058, 8.456, 16.328], [3.198, 6.77, 17.162], [-1.77, 8.287, 17.182], [0.924, 3.729, 16.94], [-4.01, 5.23, 17.125], [1.218, 5.862, 17.572], [-3.753, 7.4, 17.626], [-1.013, 2.815, 17.642], [-1.417, 10.442, 17.623], [-0.418, 7.164, 18.524], [-5.434, 8.723, 18.456], [-2.692, 4.11, 18.506], [-3.071, 11.733, 18.504], [2.53, 4.742, 18.95], [-2.413, 6.291, 18.987], [0.237, 1.632, 19.017], [-0.101, 9.336, 19.044], [-2.895, 9.144, 19.863], [-0.217, 4.548, 19.824], [-5.168, 6.077, 19.86], [2.035, 7.594, 19.87], [4.233, 5.866, 20.718], [-0.714, 7.413, 20.735], [1.918, 2.806, 20.671], [-2.978, 4.405, 20.688], [2.249, 4.97, 21.169], [-2.711, 6.558, 21.21], [-0.057, 1.92, 21.196], [-0.35, 9.56, 21.258], [0.601, 6.282, 22.093], [-4.365, 7.849, 22.113], [-1.743, 3.209, 22.07], [-2.049, 10.877, 22.092], [-4.038, 10.009, 22.606], [-1.375, 5.375, 22.554], [-6.331, 6.926, 22.589], [0.886, 8.412, 22.769], [-1.823, 8.265, 23.392], [0.738, 3.697, 23.339], [-4.134, 5.2, 23.421], [3.053, 6.713, 23.346]]}}], "notes_on_the_results": {"notes": ["in cell 2 one or more of the contact's atoms have at least four O neighbours, as in their oxide, which the mixed layer's thickness can miss; the barrier is that of this reacted interface", "in cells 2 and 4 the two interfaces together hold much more O than the semiconductor's formula gives, as the search could add and remove atoms; a real contact with less O to draw on could have another barrier", "at electron barriers under 0.31 eV the Fermi level is inside r²SCAN's own conduction band, whose electrons may hold the barrier up", "in 1 of its 4 cells the two crystals have mixed, so the interface isn't abrupt: the barrier there is that of the mixed layer found, and not of the contact's own crystal and face, and the interface energy includes the heat of that reaction, as far as this thin cell and short search let it go", "the search could add or remove atoms at the chemical potentials given, as if from a reservoir, and the interface energy includes what that gained; had the two crystals been their only source, with pure elements left over, the same cells would give 2.18 J/m², or less if those elements reacted in turn", "the valence edge is the highest level on the k-mesh, without spin–orbit coupling, so the gap and the hole barrier may be a little over this method's converged values"]}, "run_times": ["structure search with the learned potential PET-MAD, 4 runs (179 to 252 atoms): 709 to 1,936 s each on 16 vCPUs (AMD EPYC, Intel Xeon).", "r²SCAN relaxation, 4 runs (179 to 252 atoms): 252 to 548 s each on 16 vCPUs (AMD EPYC).", "r²SCAN single point (179 atoms): 1,295 s on 16 vCPUs (AMD EPYC).", "r²SCAN single point, 2 runs (251 to 252 atoms): 200 to 209 s each on 60 vCPUs (AMD EPYC, Intel Xeon).", "r²SCAN single point (179 atoms): 193 s on 16 vCPUs (AMD EPYC)."]}